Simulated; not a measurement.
{"formula": "BaCaPd4In2", "space_group": "P-6m2", "property": "orbital make-up of the electronic states", "method": {"name": "r²SCAN, with Löwdin's projections of the states", "program": "our DFT code", "known_error": "In our tests on 61 crystals, our DFT code and VASP agreed within 0.05 eV on a centre and 1 point on a share nine times in ten, but another choice of orbitals often changes a share by 10 to 60% of itself, and typically moves a centre by 0.1 eV, or by 0.3 for an early metal's d and 0.7 for a metal's p."}, "notes": ["Our DFT code projects the states on free atoms' orbitals, made orthogonal by Löwdin's method, and our own script averages over energy, so counts and shares are approximate.", "A shell's centre is the mean energy of the middle 80% of its filled states, over all its element's atoms, and its marks are the means around their 10% and 90% points. Its count includes its share of the bonds, so a formally empty shell has one too.", "Energies are from the Fermi level, and states are counted down to −12 eV, or −17 for Ba 5p, In 5s and In 5p. A shell may have gaps between its marks, so its centre is a mean and needn't be a level. Weight in a distant band can pull a mark far out, and the centre too.", "Densities of states are of both spins, and are converged to about 5%, except beside narrow peaks and in dips. Those at the Fermi level are averaged over about 0.1 eV, so beside a steep edge they take in its tail.", "The rest of the states lies in shells that aren't named, such as most elements' outer s, or in no orbital, as between the atoms. Most metals' empty p shells aren't projected on, so their neighbours' counts and shares take in part of that weight.", "The empty d shells of Ba and Ca are projected on for the shares, and not for the counts.", "The d shells of Ba and Ca are wide enough to take in part of the neighbours' states, so their weight at the Fermi level can be too high.", "These states are calculated without spin–orbit coupling, which would split Ba 5p and In 5p."], "structure": {"cell": {"a": 4.616, "c": 10.115}, "sites": [["Ba", "1a", 0, 0, 0], ["Ca", "1d", "1/3", "2/3", 0.5], ["Pd", "2g", 0, 0, 0.3334], ["Pd", "2h", "1/3", "2/3", 0.2171], ["In", "2i", "2/3", "1/3", 0.2732]], "relaxed_in": "r²SCAN", "starting_structure": "a calculated one from the Open Quantum Materials Database"}, "values": {"filled_shells": {"Ba 5p": {"electrons_per_atom": 6.0, "centre_eV": -13.82, "lower_mark_eV": -14.0, "upper_mark_eV": -13.6}, "Pd 4d": {"electrons_per_atom": 9.5, "centre_eV": -2.87, "lower_mark_eV": -4.0, "upper_mark_eV": -1.8}, "In 5s": {"electrons_per_atom": 1.4, "centre_eV": -5.83, "lower_mark_eV": -7.2, "upper_mark_eV": -1.4}, "In 5p": {"electrons_per_atom": 2.2, "centre_eV": -2.65, "lower_mark_eV": -4.6, "upper_mark_eV": -0.4}}, "states_at_the_fermi_level_per_eV_per_atom": 0.42, "mean_states_per_eV_per_atom_in_ranges_from_the_fermi_level": {"−1.5 to 0 eV": 0.38, "−0.3 to 0 eV": 0.39, "0 to 0.3 eV": 0.49, "0 to 1.5 eV": 0.55}, "shares_at_the_fermi_level_percent": {"In 5p": 36, "Pd 4d": 20, "Ba 5d": 14, "Ca 3d": 8, "In 5s": 4, "the rest": 18}, "states_at_the_fermi_level_per_eV_per_atom_of_its_element": {"Ba 5d": 0.46, "Ca 3d": 0.26, "Pd 4d": 0.17, "In 5s": 0.063, "In 5p": 0.6}}, "ground_state": {"method": "r²SCAN", "program": "our DFT code", "energy_above_hull_meV_per_atom": 26, "magnetic_order": "none"}, "notes_on_the_results": {"notes": ["Within 1.5 eV of the Fermi level the density of states, per eV and atom and averaged over about 0.1 eV, is highest (0.76) at +1.40 eV. Within 1.5 eV of the Fermi level it is lowest (0.29) at −0.70 eV."]}, "run_times": {"this_property": ["Our DFT code, r²SCAN single point with density of states, 2 runs (8 atoms, 324 k-points, 2,023-point k-mesh for the density of states): 22 to 31 s each on 16 vCPUs.", "Of these, the runs added for the analysis of the shells (methods run: r²SCAN) used 8.3 vCPU-minutes.", "Of these, the runs added for the analysis of the Fermi level (methods run: r²SCAN) used 5.9 vCPU-minutes.", "A calculation may also rest on runs that weren't added for it."]}}